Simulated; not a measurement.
{"formula": "ScHf4N5", "space_group": "R-3m", "property": "Bader charges", "method": {"name": "r²SCAN, with Bader's analysis of the density", "program": "our DFT code", "known_error": "In our tests on over 100 crystals, our DFT code's and VASP's mean charges of an element differed by 0.01 e in the median, and by about 0.3 e at most, in perchlorates, where our DFT code's match a calculation with all the electrons."}, "notes": ["Sites are numbered by element in the order of the structure's list, and are given only where an element's atoms differ by 0.05 e or more.", "A Bader charge is not an oxidation state: in a salt it's usually smaller, and in an alloy it also counts how the atoms share the space.", "Our own script averages the atoms' charges, and gives any maximum of the density on a bond between two like atoms of a non-metal or metalloid to those atoms.", "Electrons between the atoms, as in an electride, count as an atom's unless the density has a maximum there.", "The values leave out spin–orbit coupling.", "The remaining notes are on the crystal's structure and ground state.", "Another structure of this formula, one from Alexandria in space group I4/m, lies 11 meV per atom below the crystal."], "structure": {"cell": {"a": 3.196, "c": 39.115}, "sites": [["Sc", "3a", 0, 0, 0], ["Hf", "6c", 0, 0, 0.2002], ["Hf", "6c", 0, 0, 0.3997], ["N", "3b", 0, 0, 0.5], ["N", "6c", 0, 0, 0.0998], ["N", "6c", 0, 0, 0.2995]], "relaxed_in": "r²SCAN", "starting_structure": "a calculated one, made by putting other elements into a structure from the Materials Project or the Crystallography Open Database and relaxing it with the learned potential PET-OMat"}, "values": {"mean_charges_e": {"Sc": 1.78, "Hf": 2.06, "N": -2.0}, "charges_of_unlike_sites_e": {"Hf1": 2.02, "Hf2": 2.09, "N1": -2.02, "N2": -2.02, "N3": -1.97}, "mean_basin_volumes_Å3": {"Sc": 8.9, "Hf": 11.0, "N": 12.5}}, "ground_state": {"method": "r²SCAN", "program": "our DFT code", "energy_above_hull_meV_per_atom": 22, "magnetic_order": "none"}, "run_times": {"this_property": ["Our DFT code, r²SCAN single point with Bader charges (10 atoms, 1,024 k-points): 33 s on 4 vCPUs (AMD EPYC)."]}}